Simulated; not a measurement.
{"formula": "Ba4Mn3O7(BO3)", "space_group": "Amm2", "property": "band gap and magnetic moments under pressure", "method": {"name": "r²SCAN+U (U = 1.7 eV on Mn), from cells of slightly less and more volume with the shape and atoms relaxed, at 0 K", "program": "dft", "known_error": "In our tests of r²SCAN on nine mostly stiff crystals without moments, the gap's dE/d ln V was on average 1.0 eV from the measured one and its dE/dP 7 meV per GPa, though a soft crystal's error per GPa can be many times that, and those tests say nothing of a magnet's slopes."}, "notes": ["The remaining notes are on the crystal's structure and ground state.", "In our tests on oxides, the gap in r²SCAN with a U missed measured ones by 0.5 eV on average, and was about as often too wide as too narrow.", "r²SCAN+U can choose the wrong magnetic order, or give one to a crystal that really has none."], "structure": {"cell": {"a": 3.853, "b": 16.743, "c": 7.832}, "sites": [["Ba", "4d", 0, 0.1256, -0.001], ["Ba", "4d", 0, 0.1287, 0.5], ["Mn", "2b", 0.5, 0, 0.7552], ["Mn", "4e", 0.5, 0.2412, 0.7494], ["B", "2b", 0.5, 0, 0.2031], ["O", "2a", 0, 0, 0.7255], ["O", "2b", 0.5, 0, 0.025], ["O", "4d", 0, 0.2474, 0.249], ["O", "4e", 0.5, 0.0729, 0.2837], ["O", "4e", 0.5, 0.1158, 0.7454], ["O", "4e", 0.5, 0.2476, 0.9998]], "relaxed_in": "r²SCAN+U (U = 1.7 eV on Mn)", "starting_structure": "a guess, made by putting other elements into another crystal's structure, and relaxing or resizing it with learned potentials"}, "values": {"gap_slope_with_pressure_meV_per_GPa": 19.7, "gap_slope_with_log_volume_eV": -2.29, "least_direct_gap_slope_with_log_volume_eV": -2.77, "log_moment_slope_with_log_volume": 0.2, "hydrostatic_bulk_modulus_GPa": 116}, "ground_state": {"method": "r²SCAN+U", "program": "dft", "energy_above_hull_meV_per_atom": 9, "band_gap_eV": 1.16, "magnetic_order": "antiferromagnetic"}, "notes_on_the_results": {"notes": ["With 2% less and more volume (steps of 0.02 in ln V), and the shape and atoms relaxed, in the same magnetic order, the pressure changes by +2.43 and −2.22 GPa, which is a bulk modulus of 116 GPa. Each 1% of volume changes a by 0.24%, b by 0.45% and c by 0.31%.", "The r²SCAN+U gap changes by +44 meV when squeezed and by −48 meV when stretched, so dE/d ln V is −2.29 eV and dE/dP is 19.7 meV per GPa.", "The least direct gap changes by +53 meV when squeezed and by −58 meV when stretched, so its dE/d ln V is −2.77 eV and its dE/dP is 23.9 meV per GPa.", "The integral of the spin density's size, which is 0.68 μB per atom, changes by −0.40% when squeezed and by +0.41% when stretched, so d ln m/d ln V is 0.20."]}, "run_times": {"this_property": ["r²SCAN+U relaxation in a fixed cell, 6 runs (36 atoms, 75 k-points, spin-polarised): from 85 s (3 steps) to 2.3 min (5 steps) on 16 vCPUs (AMD EPYC), summing to 11 min.", "r²SCAN+U single point with band energies, 3 runs (36 atoms, 75 k-points, bands at 28 k-points, spin-polarised): 31 to 55 s each on 16 vCPUs (AMD EPYC), summing to 2.3 min.", "Together these used 3.5 vCPU-hours."]}}